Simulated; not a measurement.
{"formula": "NbFeCoGa", "space_group": "F-43m", "property": "magnetic ground state among collinear orders", "method": {"name": "r²SCAN", "program": "dft", "known_error": "On metals of V to Ni other than oxides and halides in our tests, it told rightly whether a magnet has a net moment or is an antiferromagnet in 82 of 96, made strong magnets' net moments 14% too large on average, and gave moments to 13 of 22 that have no magnetic order. Its competing phases and elements may have used any of our builds. Put on one zero, their energies agreed within 0.13 meV per atom in nine of ten, but about one magnetic run in fifty ended in another state."}, "notes": ["The moments are spins alone, and a site's is that within a sphere whose radius is about 0.4 of its atom's shortest bond.", "r²SCAN puts the magnetic metals Cr, Fe and Co too low in energy beside many of their compounds, so one that has been made can seem unstable, most of all where that element is among its competing phases.", "Plain r²SCAN's moments in the antiferromagnetic metals that we tested were about right where the measured ones are large, but 1 to 2 μB too high where those are about 2 μB or less. Plain r²SCAN also gives moments, small or large, to many metals that have no magnetic order."], "caution": "Some of these results are doubtful; see the notes after them.", "structure": {"cell": {"a": 5.953}, "sites": [["Nb", "4a", 0, 0, 0], ["Fe", "4c", 0.25, 0.25, 0.25], ["Co", "4d", 0.75, 0.75, 0.75], ["Ga", "4b", 0.5, 0.5, 0.5]], "relaxed_in": "r²SCAN", "starting_structure": "a calculated one from the Open Quantum Materials Database"}, "values": {"magnetic_order": "antiferromagnetic", "kind_of_order_is_decided_in_this_method": true, "net_moment_μB_per_formula_unit": 0.0, "site_moments_μB": {"Fe": [1.75, -1.75], "Co": [1.36, -1.36]}, "list_of_orders": [{"order": "the ground state's order (spins opposed in 1/3 of the Co–Fe pairs at 2.95 Å and all at 5.11 Å)", "energy_meV_per_magnetic_atom": -112}, {"order": "spins opposed in 5/12 of the Co–Fe pairs at 2.95 Å and 3/4 at 5.11 Å", "energy_meV_per_magnetic_atom": -70}, {"order": "spins opposed in half of the Co–Fe pairs at 2.95 Å and all at 5.11 Å", "energy_meV_per_magnetic_atom": -60}, {"order": "spins opposed in half of the Co–Fe pairs at 2.95 Å and half at 5.11 Å", "energy_meV_per_magnetic_atom": -52}, {"order": "parallel spins (0.8 μB on Fe and 0.7 μB on Co)", "energy_meV_per_magnetic_atom": 0}]}, "ground_state": {"method": "r²SCAN", "program": "dft", "energy_above_hull_meV_per_atom": 86}, "notes_on_the_results": {"notes": ["By their coarse meshes of k-points, the list's energies can be several meV off.", "Spins are opposed in 1/3 of the Co–Fe pairs at 2.98 Å and in 2/3 of the Co–Co pairs at 4.21 Å. The spins form alternating (100) layers, 3.0 Å apart.", "This is the lowest state found from 15 collinear starts. The list's distances and energies, per Fe or Co atom, are from rougher runs with fewer k-points, on the structure relaxed from parallel spins. With the two compared states relaxed and with the full k-points, this state lies 132 meV per Fe or Co atom below parallel spins. The list leaves out further states, from +7.6 up.", "In its magnetic order, a distortion strains the crystal by up to 2.5%, which is averaged out in the structure that is given."]}}